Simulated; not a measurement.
{"formula": "RhCu7", "space_group": "Fm-3m", "property": "plasma frequency and Fermi velocity", "method": {"name": "r²SCAN", "program": "The DFT code and BoltzTraP2 26.3.1", "known_error": "In our tests on 28 metals, its plasma frequencies missed the measured ones by 13% in the median and were mostly too high, most of all in the magnets Fe and FeSn, at 1.7 and 2.6 times the measured."}, "notes": ["BoltzTraP2 interpolated the bands from 84 irreducible k-points. The sums over the Fermi surface are at 300 K, without spin–orbit coupling. The plasma frequency is Drude's, unscreened. All electrons are taken to have one mean free path λ, which isn't calculated. Correlations that make electrons heavier are left out."], "structure": {"cell": {"a": 7.232}, "sites": [["Rh", "4a", 0, 0, 0], ["Cu", "4b", 0.5, 0.5, 0.5], ["Cu", "24d", 0, 0.25, 0.25]], "relaxed_in": "r²SCAN", "starting_structure": "a calculated one from the Alexandria database"}, "values": {"plasma_frequency_eV": 5.41, "rms_fermi_velocity_1e5_m_per_s": 5.33, "resistivity_times_mean_free_path_1e-16_ohm_m2": 9.92}, "ground_state": {"method": "r²SCAN", "program": "dft", "energy_above_hull_meV_per_atom": 2, "magnetic_order": "none"}, "notes_on_the_results": {"notes": ["On their own k-mesh, these sums have 0.47 states per eV and atom at the Fermi level."]}, "run_times": {"this_property": ["r²SCAN single point with band energies, 2 runs (8 atoms, 8×8×8 k-mesh): 11 s (bands at 35 k-points) and 14 s (bands at 84 k-points) on 4 vCPUs (AMD EPYC).", "r²SCAN single point with band energies (8 atoms, 8×8×8 k-mesh, bands at 320 k-points): 10 s on 16 vCPUs (AMD EPYC).", "BoltzTraP2, band interpolation and Boltzmann transport, 2 runs (8 atoms, 7 bands): 15 s (35 irreducible k-points) and 15 s (84 irreducible k-points) on 4 vCPUs (AMD EPYC).", "Together these used 6.3 vCPU-minutes."]}}